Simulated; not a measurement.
{"formula": "TaS2", "space_group": "R-3m", "property": "vacancy", "of": {"defect": "Ta vacancy", "charge": 0}, "method": {"name": "r²SCAN+rVV10 supercell, relaxed in a fixed cell", "program": "dft", "known_error": "In 25 pure metals the vacancy's energy was 0.3 eV from the measured one on average and up to 1.1 eV off; no alloy or metallic compound was checked, and of magnetic compounds only two oxides, whose O vacancies were 0.3 and 0.9 eV too high."}, "notes": ["The values leave out spin–orbit coupling."], "values": {"formation_energy_with_its_atom_put_in_its_element_eV": null, "element_as": null, "change_of_net_moment_muB": null}, "structure": {"cell": {"a": 3.365, "c": 36.176}, "sites": [["Ta", "6c", 0, 0, 0.0824], ["S", "6c", 0, 0, 0.2089], ["S", "6c", 0, 0, 0.3738]], "relaxed_in": "r²SCAN+rVV10", "starting_structure": "a calculated one from the Materials Project"}, "ground_state": {"method": "r²SCAN+rVV10", "program": "dft", "energy_above_hull_meV_per_atom": 26, "magnetic_order": "none"}, "notes_on_the_results": {"notes": ["Its energy isn't settled. The crystal itself has a lower form, into which the defect lets it relax. With the atom put back, the supercell of 54 atoms relaxes to 6 meV per atom under the crystal, or 0.30 eV in all. There Ta has moved furthest, by 0.18 Å, and to within 0.1 Å the space group is C2/m. In a metal, so small a gain may come from the sampling of k-points. In a supercell of 54 atoms that repeats every 10.1 Å, the calculation gave 3.44 eV for the vacancy, against bcc Ta (space group Im-3m). The vacancy is set against the supercell relaxed without it, which lies 0.30 eV under the undistorted crystal. A lone vacancy's energy in this crystal may be very different, so nothing here counts as a value. A learned potential (PET-OMat) gave DFT its first guess.", "The remaining notes are on the crystal's structure and ground state.", "The crystal lies 26 meV per atom above another structure of this formula, a measured one (COD 9007815) in space group P6_3/mmc."]}, "run_times": {"this_property": ["The learned potential PET-OMat, relaxations of a supercell with a vacancy (53 atoms, 1 defect position): 33 s on 16 vCPUs (AMD EPYC).", "r²SCAN+rVV10 relaxation in a fixed cell, 2 runs (18 k-points): 54 s (54 atoms, 6 steps) and 70 s (53 atoms, 8 steps) on 16 vCPUs.", "r²SCAN+rVV10 single point, 5 runs: from 25 s (53 atoms, 18 k-points) to 3.0 min (54 atoms, 144 k-points) on 16 vCPUs, summing to 9.2 min.", "r²SCAN+rVV10 single point, 2 runs (6 atoms): 12 s (162 k-points) and 25 s (1,296 k-points) on 4 vCPUs (AMD EPYC).", "Together these used 3.2 vCPU-hours.", "Its runs, timed or not, include those on the perfect crystal, but not any shared ones behind its element's energy."]}}